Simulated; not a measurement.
{"formula": "NaBi2ScO6", "space_group": "R3", "property": "band gap", "method": {"name": "HSE06, without phonons or spin–orbit coupling, but for the values that name the coupling", "program": "dft", "known_error": "In our tests on 150 semiconductors to which it gave 1 to 4 eV, HSE06 missed the measured gap by 0.3 eV on average, and was up to about 1 eV too narrow in ionic ones."}, "notes": ["HSE06's band edges were sought on its k-mesh, at points where the ground state's bands lie at or near their edges, and where its own levels pointed to a narrower gap. So a place that symmetry doesn't fix is usually taken from those bands, and is only rough.", "The change that spin–orbit coupling makes to the gap is from HSE06 made self-consistent with it.", "In our tests on 16 gaps under 4 eV, HSE06 with the coupling was 0.2 eV narrower than measured on average, and it can be 1 eV narrower in an ionic crystal.", "Coordinates of k are in the reciprocal axes of the conventional cell."], "values": {"band_gap_eV": 1.76, "gap_type": "indirect, but nearly direct", "valence_top_at": "near k = (0.08, 0.08, 1.5)", "conduction_bottom_at": "zone-boundary point k = (0, 0, 1.5)", "least_direct_gap_eV": 1.78, "least_direct_gap_at": "zone-boundary point k = (0, 0, 1.5)", "band_gap_with_spin_orbit_eV": 1.7, "least_direct_gap_with_spin_orbit_eV": 1.73}, "structure": {"cell": {"a": 5.603, "c": 15.489}, "sites": [["Na", "3a", 0, 0, 0], ["Bi", "3a", 0, 0, 0.2128], ["Bi", "3a", 0, 0, 0.725], ["Sc", "3a", 0, 0, 0.5172], ["O", "9b", 0.021, 0.3812, 0.7912], ["O", "9b", 0.0643, 0.708, 0.2767]], "relaxed_in": "r²SCAN", "starting_structure": "a calculated one from the Alexandria database"}, "ground_state": {"method": "r²SCAN", "program": "dft", "energy_above_hull_meV_per_atom": 36, "band_gap_eV": 1.12, "band_gap_with_spin_orbit_eV": 1.08, "magnetic_order": "none"}, "notes_on_the_results": {"notes": ["At their nearest, the two edges' k-points lie 0.19 Å⁻¹ apart."]}, "run_times": {"this_property": ["HSE06 single point with band energies, 2 runs (10 atoms): 19 s (3×3×3 k-mesh, bands at 2 k-points) and 36 s (100 k-points, bands at 4 k-points) on 16 vCPUs (Intel Xeon).", "HSE06+SOC single point with band energies (10 atoms, 3×3×3 k-mesh, bands at 2 k-points): 2.1 min on 16 vCPUs (Intel Xeon).", "Together these used 49 vCPU-minutes."]}}